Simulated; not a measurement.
{"formula": "Hg7InS6Cl5", "space_group": "P-1", "property": "relaxed structure and ground state", "method": {"name": "PBE0", "program": "dft", "in_general": "The crystal is relaxed with density functional theory in a plane-wave PAW code, using PBE0, a hybrid functional with a quarter of exact exchange, with spin. DFT starts from a learned potential's guess (PET-MAD or PET-OMat) where that lies near the starting structure, and from the starting structure too where the guess goes far. A few collinear magnetic orders are tried wherever a moment survives, and the relaxation keeps the starting symmetry unless such an order lowers it. All this is at 0 K, for perfectly ordered crystals, without zero-point energy, spin–orbit coupling, a Hubbard U or long-range dispersion forces. Here r²SCAN relaxes each crystal first and searches its magnetic orders. PBE0 then relaxes it again on a coarser k-mesh, and its energy is corrected to the usual mesh by the change that r²SCAN shows between the two. In HSE06, where we tested it, that leaves an error of about 2 meV per atom in an insulator, and up to 20 in a metal. Where both functionals give a crystal no moments and a gap of over 0.15 eV, and r²SCAN shows that the coarser mesh displaces its structure, that is corrected in the same way.", "caveats": ["PBE0 is meant for wide gaps. In our tests, those that it put under 5 eV were 0.5 eV too wide on average, though ZnO's and AgCl's were a little too narrow."]}, "structure": {"cell": {"a": 7.573, "b": 10.926, "c": 14.082, "alpha": 110.43, "beta": 106.8, "gamma": 91.68}, "sites": [["Hg", "1a", 0, 0, 0], ["Hg", "1h", 0.5, 0.5, 0.5], ["Hg", "2i", 0.0229, 0.3957, 0.6626], ["Hg", "2i", 0.2305, 0.3814, 0.9425], ["Hg", "2i", 0.2597, 0.1089, 0.5719], ["Hg", "2i", 0.3142, 0.7171, 0.9428], ["Hg", "2i", 0.384, 0.9636, 0.2246], ["Hg", "2i", 0.3734, 0.4534, 0.226], ["In", "2i", 0.1059, 0.8536, 0.6761], ["S", "2i", 0.0593, 0.5081, 0.8521], ["S", "2i", 0.1321, 0.2765, 0.5172], ["S", "2i", 0.1396, 0.8418, 0.064], ["S", "2i", 0.3557, 0.6085, 0.3875], ["S", "2i", 0.367, 0.2786, 0.0653], ["S", "2i", 0.3777, 0.9275, 0.6102], ["Cl", "2i", 0.0338, 0.9371, 0.3262], ["Cl", "2i", 0.1445, 0.2062, 0.2548], ["Cl", "2i", 0.2367, 0.6392, 0.6596], ["Cl", "2i", 0.3154, 0.9577, 0.8654], ["Cl", "2i", 0.5015, 0.3299, 0.838]], "relaxed_in": "PBE0", "starting_structure": "a measured one from the Crystallography Open Database", "before_relaxation": {"space_group": "P-1", "cell": {"a": 7.374, "b": 10.452, "c": 13.752, "alpha": 109.41, "beta": 105.26, "gamma": 93.75}, "sites": [["Hg", "1a", 0, 0, 0], ["Hg", "1h", 0.5, 0.5, 0.5], ["Hg", "2i", 0.0148, 0.3855, 0.6596], ["Hg", "2i", 0.2109, 0.3607, 0.9411], ["Hg", "2i", 0.2867, 0.1203, 0.5649], ["Hg", "2i", 0.3077, 0.7033, 0.9374], ["Hg", "2i", 0.3717, 0.9579, 0.2282], ["Hg", "2i", 0.3756, 0.4559, 0.2281], ["In", "2i", 0.1152, 0.8596, 0.675], ["S", "2i", 0.0421, 0.4943, 0.851], ["S", "2i", 0.1317, 0.2855, 0.5098], ["S", "2i", 0.1322, 0.8337, 0.0635], ["S", "2i", 0.3645, 0.6214, 0.3912], ["S", "2i", 0.3704, 0.2683, 0.071], ["S", "2i", 0.3945, 0.9292, 0.6024], ["Cl", "2i", 0.0248, 0.9227, 0.3256], ["Cl", "2i", 0.1414, 0.2077, 0.2518], ["Cl", "2i", 0.2512, 0.6418, 0.6649], ["Cl", "2i", 0.3202, 0.9719, 0.8652], ["Cl", "2i", 0.4873, 0.3219, 0.8307]]}}, "values": {"volume_Å3_per_atom": 27.21, "density_g_per_cm3": 6.07, "formation_energy_eV_per_atom": -0.572, "band_gap_eV": 3.26, "least_direct_gap_eV": 3.26, "magnetic_order": "none"}, "measured": ["Measured at an unlisted temperature: a = 7.374 Å, b = 10.452 Å, c = 13.752 Å, α = 109.41°, β = 105.26° and γ = 93.75° (Liu et al., Inorganic Chemistry, 2012; COD 4328966). The relaxed volume is 8.8% larger. In the measured cell, the relaxed fractional coordinates put every atom within 0.28 Å of its measured place."], "notes_on_the_results": {"notes": ["Relaxed Hg₇InS₆Cl₅: space group P-1, 38 atoms in the primitive cell, 27.21 Å³ per atom, 6.07 g/cm³", "Neighbours: Hg1 and Hg2 have 2 S at 2.34 to 2.36 Å (180° apart). Hg3 has 3 S (1 at 2.40, 1 at 2.44 and 1 at 2.74 Å, the nearest two 153° apart) and 1 Cl at 3.09 Å [HgS₃Cl, with angles of 84 to 153°]. Hg4 has 2 S at 2.37 and 2.39 Å (166° apart) and 1 Cl at 2.82 Å [HgS₂Cl, flat, with angles of 94, 99 and 166°]. Hg5 has 2 S at 2.35 and 2.36 Å (175° apart) and 2 Cl at 3.09 and 3.21 Å [HgS₂Cl₂, with angles of 80 to 175°; 1 more Cl at 3.56 Å]. Hg6 has 3 S (1 at 2.45, 1 at 2.51 and 1 at 2.62 Å) and 2 Cl at 3.18 and 3.22 Å [1 more Cl at 3.64 Å]. Hg7 has 2 S at 2.37 and 2.38 Å (176° apart) and 3 Cl (1 at 3.14 and 2 at 3.23 Å) [1 more Cl at 3.41 Å]. Hg8 has 3 S (1 at 2.36, 1 at 2.38 and 1 at 3.23 Å, the nearest two 173° apart) and 1 Cl at 3.03 Å [HgS₃Cl, with angles of 81 to 173°; 2 more Cl at 3.30 to 3.37 Å]. In has 4 Cl (1 at 2.50, 2 at 2.53 and 1 at 2.55 Å) and 2 S at 2.64 and 2.70 Å [InCl₄S₂ octahedron, angles 86 to 96°]. S1 has 4 Hg (3 at 2.37 to 2.62 and 1 at 3.23 Å). S2 and S6 have 2 Hg at 2.35 to 2.40 Å (101° apart) and 1 In at 2.64 to 2.70 Å. S3 and S5 have 3 Hg at 2.36 to 2.51 Å. S4 has 3 Hg (1 at 2.34, 1 at 2.36 and 1 at 2.74 Å, the nearest two 98° apart). Cl1 and Cl4 have 1 In at 2.50 to 2.55 Å and 2 Hg at 3.09 to 3.21 Å. Cl2 and Cl3 have 1 In at 2.53 Å and 1 Hg at 3.09 to 3.23 Å (In–Cl–Hg 105 to 123°). Cl5 has 4 Hg at 2.82 to 3.23 Å. The shortest Hg–Hg distance is 3.54 Å and Hg–In 3.87 Å.", "Formation energy: −0.572 eV per atom, from bcc Hg (space group Im-3m; PBE0 puts this form 18 meV per atom lower than α-Hg), tetragonal In (space group I4/mmm), orthorhombic S₈ (space group Fddd) and Cl₂ molecules.", "Magnetism: no moments.", "r²SCAN had relaxed the crystal to 26.19 Å³ per atom.", "Band gap (PBE0): 3.26 eV, direct, at Γ. On this structure r²SCAN's gap is 1.93 eV, and direct. PBE0 is meant for wide gaps. In our tests, those that it put under 5 eV were 0.5 eV too wide on average, though ZnO's and AgCl's were a little too narrow."]}, "run_times": {"this_calculation": ["The learned potential PET-MAD, first guess at the structure, which DFT may not use (38 atoms): 15 s on 4 vCPUs (AMD EPYC).", "r²SCAN single point, 3 runs (38 atoms): from 10 s (8 k-points) to 62 s (45 k-points) on 16 vCPUs, summing to 96 s.", "r²SCAN relaxation, 2 runs (38 atoms): 52 s (45 k-points, 2 steps) and 58 s (12 k-points, 9 steps) on 16 vCPUs.", "PBE0 relaxation (38 atoms, 8 k-points, 9 steps): 4.2 min on 32 vCPUs (AMD EPYC).", "r²SCAN single point with band energies, 2 runs (38 atoms, 12 k-points): 15 s (bands at 7 k-points) and 1.9 min (bands at 73 k-points) on 16 vCPUs.", "PBE0 single point (38 atoms, 6 k-points): 36 s on 32 vCPUs (AMD EPYC).", "Together these used 4.1 vCPU-hours."]}}